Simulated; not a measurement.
{"formula": "Sn4Te3Se", "space_group": "Cmmm", "property": "plasma frequency and Fermi velocity", "method": {"name": "r²SCAN+rVV10", "program": "The DFT code and BoltzTraP2 26.3.1", "known_error": "In our tests on 28 metals, its plasma frequencies missed the measured ones by 13% in the median and were mostly too high, most of all in the magnets Fe and FeSn, at 1.7 and 2.6 times the measured."}, "caution": "Some of these results are doubtful; see the notes after them.", "structure": {"cell": {"a": 8.828, "b": 12.493, "c": 4.419}, "sites": [["Sn", "4g", 0.239, 0, 0], ["Sn", "4j", 0, 0.2441, 0.5], ["Te", "2c", 0.5, 0, 0.5], ["Te", "4e", 0.25, 0.25, 0], ["Se", "2d", 0, 0, 0.5]], "relaxed_in": "r²SCAN+rVV10", "starting_structure": "a calculated one from the Alexandria database"}, "values": {"plasma_frequency_eV": null, "rms_fermi_velocity_1e5_m_per_s": null, "resistivity_times_mean_free_path_1e-16_ohm_m2": null}, "ground_state": {"method": "r²SCAN+rVV10", "program": "dft", "energy_above_hull_meV_per_atom": 23, "magnetic_order": "none"}, "notes_on_the_results": {"notes": ["The sums over the Fermi surface are at 300 K, without spin–orbit coupling. The plasma frequency is Drude's, unscreened. All electrons are taken to have one mean free path λ, which isn't calculated. Correlations that make electrons heavier are left out. The figures below failed a check, so they are only a guide, and aren't given as values.", "The plasma frequency is 0.49 eV along b, 0.48 along a and 0.44 along c, with a root mean square of 0.47. The root-mean-square velocity is 5.63 × 10⁵ m/s. On their own k-mesh, these sums have 0.008 states per eV and atom at the Fermi level.", "The resistivity times λ is 1300 × 10⁻¹⁶ Ω m² along b, 1300 along a and 1500 along c, with a harmonic mean of 1400. A product of over 999 isn't given as a value, since it is only rough, and the k-mesh's noise can make it far too low.", "With under 0.02 states per eV and atom at the Fermi level the sums are unsure, since the k-meshes may miss or misjudge such small pockets of carriers.", "A check of the slopes at some points suggests that the interpolation makes the plasma frequency about 6% too low.", "The remaining notes are on the crystal's structure and ground state.", "The ground state's bands, in r²SCAN+rVV10, touch or overlap only slightly, and that functional can close a real gap."]}, "run_times": {"this_property": ["r²SCAN+rVV10 single point with band energies, 23 runs (8 atoms, 225 k-points): from 11 s (bands at 152 k-points) to 78 s (bands at 2,120 k-points) on 16 vCPUs (AMD EPYC), summing to 14 min.", "BoltzTraP2, band interpolation and Boltzmann transport, 5 runs (8 atoms, 6 bands): from 3 s (65 irreducible k-points) to 40 s (2,533 irreducible k-points) on 4 vCPUs (AMD EPYC), summing to 60 s.", "BoltzTraP2, band interpolation and Boltzmann transport, 2 runs (8 atoms, 6 bands): 3.7 min (6,996 irreducible k-points) and 13 min (14,840 irreducible k-points) on 32 vCPUs.", "Together these used 13 vCPU-hours."]}}